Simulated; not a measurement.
{"formula": "Ca5TiSn4(BO3)10", "space_group": "P-1", "property": "band gap under pressure", "method": {"name": "r²SCAN, from cells of slightly less and more volume with the shape and atoms relaxed, at 0 K", "program": "dft", "known_error": "In our tests of r²SCAN on nine mostly stiff crystals without moments, the gap's dE/d ln V was on average 1.0 eV from the measured one and its dE/dP 7 meV per GPa, though a soft crystal's error per GPa can be many times that."}, "notes": ["The slopes leave out spin–orbit coupling, which can change them.", "The remaining notes are on the crystal's structure and ground state.", "In a wide-gap oxide of Ti, V, Nb, Ta, Mo or W, the gap in r²SCAN is typically 0 to 15% below the measured edge of absorption, by our tests."], "structure": {"cell": {"a": 4.857, "b": 6.029, "c": 18.91, "alpha": 96.89, "beta": 97.36, "gamma": 90.03}, "sites": [["Ca", "1a", 0, 0, 0], ["Ca", "2i", 0.2019, 0.8021, 0.4006], ["Ca", "2i", 0.4033, 0.6017, 0.8044], ["Ti", "1e", 0.5, 0.5, 0], ["Sn", "2i", 0.1039, 0.9011, 0.1995], ["Sn", "2i", 0.3016, 0.6986, 0.6014], ["B", "2i", 0.0437, 0.4754, 0.0936], ["B", "2i", 0.1499, 0.3299, 0.3028], ["B", "2i", 0.247, 0.2733, 0.4955], ["B", "2i", 0.3483, 0.1271, 0.7051], ["B", "2i", 0.4464, 0.076, 0.8976], ["O", "2i", 0.0333, 0.414, 0.8442], ["O", "2i", 0.0569, 0.1623, 0.443], ["O", "2i", 0.0681, 0.1418, 0.7092], ["O", "2i", 0.1303, 0.6539, 0.693], ["O", "2i", 0.1578, 0.633, 0.9565], ["O", "2i", 0.1601, 0.3848, 0.5564], ["O", "2i", 0.242, 0.2165, 0.2429], ["O", "2i", 0.2537, 0.9625, 0.8462], ["O", "2i", 0.2755, 0.9493, 0.1083], ["O", "2i", 0.3201, 0.4578, 0.0848], ["O", "2i", 0.3374, 0.4409, 0.356], ["O", "2i", 0.366, 0.1983, 0.9574], ["O", "2i", 0.4406, 0.0143, 0.6452], ["O", "2i", 0.4653, 0.7611, 0.2416], ["O", "2i", 0.474, 0.7444, 0.5099]], "relaxed_in": "r²SCAN", "starting_structure": "a calculated one from the Materials Project"}, "values": {"gap_slope_with_pressure_meV_per_GPa": 20.5, "gap_slope_with_log_volume_eV": -2.49, "least_direct_gap_slope_with_log_volume_eV": null, "hydrostatic_bulk_modulus_GPa": 122}, "ground_state": {"method": "r²SCAN", "program": "dft", "energy_above_hull_meV_per_atom": 3, "band_gap_eV": 3.63, "band_gap_with_spin_orbit_eV": 3.63, "magnetic_order": "none"}, "notes_on_the_results": {"notes": ["With 2% less and more volume (steps of 0.02 in ln V), and the shape and atoms relaxed, the pressure changes by +2.56 and −2.32 GPa, which is a bulk modulus of 122 GPa. Each 1% of volume changes a by 0.19%, b by 0.54% and c by 0.32%, and the angles too.", "The r²SCAN gap changes by +50 meV when squeezed and by −50 meV when stretched, so dE/d ln V is −2.49 eV and dE/dP is 20.5 meV per GPa.", "The least direct gap is given no slope, since the cell folds the bands of a smaller one."]}, "run_times": {"this_property": ["r²SCAN relaxation in a fixed cell, 9 runs (50 atoms, 72 k-points): from 34 s (3 steps) to 2.5 min (5 steps) on 16 vCPUs, summing to 10 min.", "r²SCAN single point with band energies, 3 runs (50 atoms, 18 k-points, bands at 48 k-points): 20 to 61 s each on 16 vCPUs, summing to 1.7 min.", "Together these used 3.2 vCPU-hours."]}}